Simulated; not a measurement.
{"formula": "HfO2", "space_group": "Pca2_1", "property": "a dopant's or impurity's charge states, levels and formation energy", "of": {"defect": "Sc on Hf's site"}, "series": ["Guests on Hf's site in HfO2 (Pca2_1)", "Sc on Hf's site in different crystals"], "results": {"r²SCAN": {"method": {"name": "r²SCAN supercell at one k-point, searched from several starting structures in PBEsol, with more supplied afterwards, corrected for its size, and set against HSE06's band edges, with the energies of the states that are stable or nearly so from a larger supercell of 192 atoms", "program": "VASP 6.6.1 for the supercells and the alignment of the band edges, and our DFT code for the host's permittivities, gap in HSE06 and competing phases, with our own scripts for the search, the relaxations and the size correction", "known_error": "As it's run here, 23 levels of single acceptors were 0.20 eV from measured ones on average, or 48% of their mean depth, and mostly too deep. It gave no value for 1 more, which may be the harder ones. The tests of the method as it's run here weren't blind: the calculation, and our rules for which values count, were refined after results on those cases had been seen, though nothing was fitted to them. With earlier builds and no larger supercell, a blind test missed our pass mark on 15 acceptors, whose depths were 0.20 eV from measured ones on average (75% of the mean depth), and mostly too large. Localised holes have come out as much as 0.8 eV too deep, which for Zn in Ga₂O₃ was 108% of the measured depth. Formation energies were checked only for 8 interstitial 3d metals in Si, and were 0.43 eV (16%) from measured ones on average, and mostly too low.", "formation_energies": "They are VASP's, all lowered by 0.23 eV, which is our DFT code's difference from it on single points at a charge of −1, each with its own elements. That is because VASP's PAW files here are lighter. At a charge of +2 the shifted energy still lies about 0.10 eV above our DFT code's."}, "values": {"host_band_gap_in_HSE06_eV": 6.08, "stable_charges": [1, 0, -1], "further_charges_may_be_stable": true, "transition_levels": [{"charges": "+1/0", "rests_on": "the carrier's orbital in the distorted cell without it, which avoids self-interaction", "above_valence_band_eV": 0.74, "below_conduction_band_eV": 5.34}, {"charges": "0/-1", "rests_on": "the carrier's orbital in the distorted cell without it, which avoids self-interaction", "above_valence_band_eV": 0.89, "below_conduction_band_eV": 5.19, "kind": "hole localised at the defect"}], "formation_energy_with_fermi_level_at_valence_band_top_eV": {"+1": 0.89, "0": 1.63, "-1": 2.52}, "formation_energy_with_fermi_level_in_mid_gap_eV": -0.52, "growth_for_these_energies": {"favours_the_defect": "most", "chemical_potentials_from_elements_at_0_K_eV": {"Sc": -8.01, "Hf": -9.15}, "in_equilibrium_with": ["O₂ gas at 1000 K and 1 bar", "solid Sc₂O₃ from the Materials Project"]}, "unpaired_electrons": {"+1": 0, "0": 1, "-1": 0}, "capture_of_a_carrier": {"charge_before": 0, "captures": "electron", "zero_phonon_line_eV": 5.19, "relaxation_energy_eV": 1.17, "mean_phonon_energy_meV": 52, "huang_rhys_factor": 22.6, "classical_barrier_to_nonradiative_capture_eV": 3.47, "emission_peak_if_radiative_eV": 4.02, "emission_width_at_300_K_eV": 0.66}}, "bader_charges": {"method": "Bader's partition of r²SCAN's density in our DFT code, on VASP's structures and spins, in units of e. They are usually much smaller than formal charges.", "by_the_cell's_charge": {"+2": {"guest": 2.11, "atom_that_it_replaces": 2.74, "nearest_neighbours": [{"element": "O", "count": 7, "mean_charge": -1.13, "in_the_perfect_crystal": -1.37}]}, "+1": {"guest": 2.11, "atom_that_it_replaces": 2.74, "nearest_neighbours": [{"element": "O", "count": 7, "mean_charge": -1.18, "in_the_perfect_crystal": -1.37}]}, "−1": {"guest": 2.14, "atom_that_it_replaces": 2.74, "nearest_neighbours": [{"element": "O", "count": 7, "mean_charge": -1.36, "in_the_perfect_crystal": -1.37}]}}}, "second_code": {"method": "Our DFT code repeated the stable states in r²SCAN as single points on VASP's structures and spins, with its own PAW files and its own energies of the elements. It then searched each for a lower electronic state, with the spin free and the atoms held. The structures, the band edges, any change in a larger supercell and any hydrogen-like estimate are taken from the first calculation, so those aren't checked. For a localised carrier only the closed shell at its structure was repeated, since its energy is taken from that.", "levels_above_valence_band": {"(+1/0)": {"VASP_eV": 0.74, "dft_eV": 0.82, "difference_as_percent_of_the_gap": 1.3}, "(0/−1)": {"VASP_eV": 0.89, "dft_eV": 0.9, "difference_as_percent_of_the_gap": 0.2}}, "formation_energy_from_the_elements_in_mid_gap": {"dft_eV": 0.62, "difference_as_percent": -26.9}, "search_by_charge": {"+2": "It found no state more than 0.05 eV lower.", "+1": "It found no state more than 0.05 eV lower.", "−1": "It found no state more than 0.05 eV lower."}}}, "HSE06": {"method": {"name": "HSE06 supercell at one k-point, with the atoms relaxed from where r²SCAN left them after a search in PBEsol, and from the structures that were supplied afterwards, and corrected for its size, with r²SCAN's changes of energy in a larger supercell of 192 atoms", "program": "Our DFT code, after the semilocal runs in VASP 6.6.1, with our own scripts for the search, the relaxations and the size correction", "known_error": "As it's run here, 22 levels of single acceptors were 0.12 eV from measured ones on average, or 29% of their mean depth. It gave no value for 2 more, which may be the harder ones. The tests of the method as it's run here weren't blind: the calculation, and our rules for which values count, were refined after results on those cases had been seen, though nothing was fitted to them. It usually binds a localised hole less deeply than the study in r²SCAN does."}, "values": {"host_band_gap_eV": 6.09, "stable_charges": [1, -1], "further_charges_may_be_stable": true, "transition_levels": [{"charges": "+1/-1", "above_valence_band_eV": 1.0, "below_conduction_band_eV": 5.09}]}}, "DD-RSH-CAM": {"method": {"name": "DD-RSH-CAM supercell at one k-point, with the atoms relaxed from where r²SCAN left them after a search in PBEsol, and from the structures that were supplied afterwards, and corrected for its size, with r²SCAN's changes of energy in a larger supercell of 192 atoms", "program": "Our DFT code, after the semilocal runs in VASP 6.6.1, with our own scripts for the search, the relaxations and the size correction", "known_error": "As it's run here, 20 levels of single acceptors were 0.53 eV from measured ones on average, or 122% of their mean depth, and mostly too deep. We count that as a miss. It gave no value for 4 more, which may be the harder ones. The tests of the method as it's run here weren't blind: the calculation, and our rules for which values count, were refined after results on those cases had been seen, though nothing was fitted to them. Localised holes have come out over 1 eV too deep, which for Li in MgO is over 150% of the measured depth."}, "values": {"host_band_gap_eV": 7.12, "stable_charges": [1, -1], "further_charges_may_be_stable": true, "transition_levels": [{"charges": "+1/-1", "above_valence_band_eV": 1.71, "below_conduction_band_eV": 5.41}]}}}, "formation_energy_from_the_elements_in_mid_gap": {"about": "The guest comes from its element at 0 K, and any atom that it replaces returns to its own, so no compound limits their chemical potentials. The Fermi level is in the middle of HSE06's gap, and each method has its own lowest charge there. The elements have r²SCAN's structures and magnetic orders in each method, but for weak moments and moves worth under 0.05 eV, and any change that r²SCAN found in a larger supercell is added in each. Unless it's noted otherwise, the r²SCAN and rev-vdW-DF2 values are VASP's, shifted by our DFT code's difference from it on single points in r²SCAN. The HSE06 value comes from the same code and supercells as its levels, with no dispersion forces. The rev-vdW-DF2 value comes from single points in VASP on r²SCAN's structures and spins, at each charge within 0.5 eV of the lowest in r²SCAN. HSE06's and rev-vdW-DF2's formation energies haven't been checked against measurements. HSE06's value rests on elemental Hf and Sc, and a hybrid is poorly suited to a metal with partly filled d bands. The shift of VASP's values is 0.23 eV downwards.", "r²SCAN": {"program": "VASP, shifted towards our DFT code", "charge": -1, "energy_eV": 0.62}, "HSE06": {"program": "our DFT code", "charge": -1, "energy_eV": 0.58, "by_charge_with_fermi_level_at_valence_band_top_eV": {"+1": 1.62, "−1": 3.62}}, "rev-vdW-DF2": {"program": "VASP, shifted towards our DFT code", "charge": -1, "energy_eV": 0.47}, "agreement": {"on_the_sign": "they agree", "spread_eV": 0.15, "spread_as_percent_of_the_mean_size": 27}}, "explaining_quantities": {"about": "These are for the first supercell, and the charges that came out stable, except those whose energy is only an estimate. Each functional relaxes from the last one's structure, and stops once it's predicted to gain under 8 meV more (16 in r²SCAN, after its first step), so distances may be a few hundredths of an Å off its own minimum, or still the last one's. One k-point can split bonds that should be equal, by as much as 6% for a soft centre in a narrow gap, and so a splitting of that size doesn't show a real distortion. A guest's move off its site may be false too. Orbitals are Kohn–Sham ones at the supercell's one k-point, which misses the band edges, and count from that functional's own valence-band top with no correction for the cell's charge, so they aren't transition levels. The nearest atoms needn't all be bonded.", "host_band_edges_on_r²SCAN's_structure_with_the_mean_potentials_aligned": {"r²SCAN": {"valence_band_top_eV": 0.0, "conduction_band_bottom_eV": 4.9}, "HSE06": {"valence_band_top_eV": -0.73, "conduction_band_bottom_eV": 5.36}}, "host_static_permittivity_in_r²SCAN_principal_values": [19.2, 22.0, 23.7], "r²SCAN": {"moments_and_shares": "within VASP's atomic spheres", "nearest_atoms_of_the_replaced_atom_Å": {"O": [2.03, 2.11, 2.13, 2.13, 2.14, 2.23, 2.26]}, "by_charge": {"+2": {"is_settled": false, "nearest_atoms_Å": {"O": [2.01, 2.04, 2.1, 2.11, 2.19, 2.26, 2.32]}, "guest_off_its_site_Å": 0.29, "largest_move_of_a_host_atom_Å": 0.91, "the_cell's_moment_μB": 1, "moment_on_the_guest_μB": -0.01, "highest_filled_orbital": {"eV": -0.09, "percent_on_the_guest": 0}, "lowest_empty_orbital": {"eV": 0.35, "percent_on_the_guest": 1}}, "+1": {"no_atom_moved_in_this_functional": true, "nearest_atoms_Å": {"O": [2.0, 2.03, 2.09, 2.15, 2.2, 2.26, 2.28]}, "guest_off_its_site_Å": 0.29, "largest_move_of_a_host_atom_Å": 0.91, "the_cell's_moment_μB": 0, "highest_filled_orbital": {"eV": -0.07, "percent_on_the_guest": 0}, "lowest_empty_orbital": {"eV": 3.49, "percent_on_the_guest": 3}}, "0": {"nearest_atoms_Å": {"O": [2.11, 2.14, 2.15, 2.16, 2.17, 2.18, 2.32]}, "guest_off_its_site_Å": 0.14, "largest_move_of_a_host_atom_Å": 0.09, "percent_of_the_trapped_carrier_on_the_guest": 1}, "-1": {"no_atom_moved_in_this_functional": true, "nearest_atoms_Å": {"O": [2.06, 2.14, 2.16, 2.17, 2.19, 2.26, 2.34]}, "guest_off_its_site_Å": 0.03, "largest_move_of_a_host_atom_Å": 0.07, "the_cell's_moment_μB": 0, "highest_filled_orbital": {"eV": -0.07, "percent_on_the_guest": 0}, "lowest_empty_orbital": {"eV": 4.98, "percent_on_the_guest": 8}}}}, "HSE06": {"moments_and_shares": "Hirshfeld's and Voronoi's, in our DFT code", "nearest_atoms_of_the_replaced_atom_Å": {"O": [2.03, 2.11, 2.13, 2.13, 2.14, 2.23, 2.25]}, "by_charge": {"+2": {"is_settled": false, "nearest_atoms_Å": {"O": [2.0, 2.02, 2.08, 2.08, 2.15, 2.23, 2.34]}, "guest_off_its_site_Å": 0.31, "largest_move_of_a_host_atom_Å": 0.91, "the_cell's_moment_μB": 1, "moment_on_the_guest_μB": 0.01, "highest_filled_orbital": {"eV": -0.08, "percent_on_the_guest": 0}, "lowest_empty_orbital": {"eV": 1.82, "percent_on_the_guest": 1}}, "+1": {"nearest_atoms_Å": {"O": [1.99, 2.03, 2.06, 2.14, 2.18, 2.24, 2.26]}, "guest_off_its_site_Å": 0.29, "largest_move_of_a_host_atom_Å": 0.93, "the_cell's_moment_μB": 0, "highest_filled_orbital": {"eV": -0.07, "percent_on_the_guest": 0}, "lowest_empty_orbital": {"eV": 5.4, "percent_on_the_guest": 3}}, "-1": {"nearest_atoms_Å": {"O": [2.05, 2.13, 2.15, 2.15, 2.19, 2.24, 2.33]}, "guest_off_its_site_Å": 0.03, "largest_move_of_a_host_atom_Å": 0.06, "the_cell's_moment_μB": 0, "highest_filled_orbital": {"eV": -0.05, "percent_on_the_guest": 0}, "lowest_empty_orbital": {"eV": 6.18, "percent_on_the_guest": 2}}}}, "DD-RSH-CAM": {"moments_and_shares": "Hirshfeld's and Voronoi's, in our DFT code", "nearest_atoms_of_the_replaced_atom_Å": {"O": [2.03, 2.11, 2.12, 2.13, 2.14, 2.23, 2.27]}, "by_charge": {"+2": {"is_settled": false, "nearest_atoms_Å": {"O": [2.0, 2.02, 2.06, 2.08, 2.16, 2.23, 2.33]}, "guest_off_its_site_Å": 0.32, "largest_move_of_a_host_atom_Å": 0.93, "the_cell's_moment_μB": 1, "moment_on_the_guest_μB": 0.01, "highest_filled_orbital": {"eV": -0.09, "percent_on_the_guest": 0}, "lowest_empty_orbital": {"eV": 3.48, "percent_on_the_guest": 1}}, "+1": {"nearest_atoms_Å": {"O": [2.0, 2.03, 2.07, 2.14, 2.17, 2.27, 2.28]}, "guest_off_its_site_Å": 0.29, "largest_move_of_a_host_atom_Å": 0.97, "the_cell's_moment_μB": 0, "highest_filled_orbital": {"eV": -0.07, "percent_on_the_guest": 0}, "lowest_empty_orbital": {"eV": 6.68, "percent_on_the_guest": 3}}, "-1": {"nearest_atoms_Å": {"O": [2.05, 2.13, 2.14, 2.16, 2.19, 2.24, 2.35]}, "guest_off_its_site_Å": 0.03, "largest_move_of_a_host_atom_Å": 0.06, "the_cell's_moment_μB": 0, "highest_filled_orbital": {"eV": -0.05, "percent_on_the_guest": 0}, "lowest_empty_orbital": {"eV": 7.21, "percent_on_the_guest": 1}}}}}, "structure": {"host": {"relaxed_in": "r²SCAN", "relaxed_by": "our DFT code", "cell": {"a": 5.246, "b": 5.03, "c": 5.059}, "sites": [["Hf", "4a", 0.0325, 0.2329, 0], ["O", "4a", 0.1329, 0.4299, 0.3604], ["O", "4a", 0.2322, 0.9611, 0.75]], "starting_structure": "a calculated one from the Materials Project"}, "defect_in_r²SCAN": {"supercell_vectors_Å": [[10.492, 0.0, 0.0], [5.246, -10.06, 0.0], [5.246, 0.0, -10.118]], "the_16_nearest_atoms_from_the_guest_by_charge_Å": {"+2, not settled": [["O", -1.38, -0.76, 1.25], ["O", 0.03, 1.81, -0.94], ["O", 1.29, -1.12, 1.22], ["O", 1.14, -1.12, -1.38], ["O", -1.58, -0.72, -1.34], ["O", 1.47, 1.47, -0.87], ["O", 0.63, 1.32, 1.8], ["O", -1.96, 1.91, 1.62], ["O", -0.82, -3.02, -0.77], ["Hf", -0.34, -2.09, 2.5], ["Hf", -0.31, -2.05, -2.6], ["Hf", -2.62, -2.06, -0.06], ["Hf", 2.66, -2.07, -0.08], ["Hf", 2.33, 0.2, 2.5], ["Hf", 2.31, 0.22, -2.69], ["O", -3.4, 1.32, -0.81]], "+1": [["O", -1.4, -0.82, 1.17], ["O", 0.03, 1.76, -1.02], ["O", 1.29, -1.17, 1.14], ["O", 1.13, -1.13, -1.44], ["O", 0.57, 1.21, 1.76], ["O", -1.59, -0.75, -1.42], ["O", 1.51, 1.43, -0.95], ["O", -2.01, 1.88, 1.54], ["Hf", -0.33, -2.12, 2.42], ["O", -0.83, -3.05, -0.85], ["Hf", 2.29, 0.25, 2.39], ["Hf", -2.62, -2.1, -0.14], ["Hf", 2.65, -2.1, -0.16], ["Hf", -0.32, -2.08, -2.67], ["Hf", 2.3, 0.19, -2.76], ["O", -3.41, 1.28, -0.89]], "0": [["O", -1.46, -0.9, 1.22], ["O", 1.03, -1.31, -1.34], ["O", 1.2, -1.28, 1.24], ["O", -0.96, 1.76, -0.81], ["O", 1.67, 1.13, -0.8], ["O", 0.49, 1.12, 1.8], ["O", -1.66, -0.9, -1.35], ["Hf", 2.2, 0.11, 2.48], ["O", -2.15, 1.81, 1.76], ["Hf", -0.41, -2.23, 2.48], ["Hf", 2.2, 0.11, -2.57], ["Hf", 2.56, -2.23, -0.06], ["Hf", -0.4, -2.21, -2.58], ["O", -0.94, -3.24, -0.78], ["Hf", -2.67, -2.22, -0.05], ["O", 0.48, 1.13, -3.33]], "-1": [["O", -0.9, 1.69, -0.76], ["O", -1.41, -1.01, 1.25], ["O", 1.75, 1.0, -0.78], ["O", 0.54, 0.99, 1.85], ["O", 1.06, -1.41, -1.3], ["O", 1.24, -1.4, 1.27], ["O", -1.63, -1.05, -1.32], ["O", -2.1, 1.67, 1.8], ["Hf", 2.25, -0.02, 2.51], ["Hf", 2.25, -0.02, -2.53], ["Hf", -0.35, -2.35, 2.49], ["Hf", -0.35, -2.35, -2.53], ["O", 0.53, 0.99, -3.29], ["Hf", 2.59, -2.35, -0.03], ["Hf", -2.62, -2.35, -0.02], ["O", -0.88, -3.38, -0.74]]}}}, "notes": {"on all the methods": ["Charges from +2 to −1 were calculated, in a supercell of 96 atoms whose images lie 10.5 Å apart. There, at one mean-value k-point, away from Γ, VASP relaxed 43 defect structures with PBEsol, and then, with r²SCAN, the best at each charge that the defect held. A relaxation stops, often at its first step in the second functional, once it is predicted to gain under 4 meV more in the first or 8 meV in the second (16 after its first step), and that gain is counted. One that runs out of steps may have up to 50 meV left. The size correction (after Kumagai and Oba) uses a static permittivity of 19 to 24 by axis. Of the structures in PBEsol, 16 began from random distortions, at charges of +1 and −1, and twelve of these came to no usable end. Where PBEsol left other forms near the best there, the lowest few were relaxed in r²SCAN too. That stage found no clearly lower state that is counted. After all that, one more structure was supplied, since other runs of ours suggested a lower state or a further stable charge. At +2 there was one from a separate search of ours for the same defect, in r²SCAN and HSE06, whose moves of the atoms were copied from a wider supercell. That one was relaxed in r²SCAN in the first supercell and, if it was sound there, in the larger one, which decides. At +2 it gave the only state that the defect holds by itself in r²SCAN. This study's search in PBEsol hadn't reached +2. No such find was supplied at other charges, whose changes in the larger supercell stay as they were.", "This Sc has no valence electron left to give once the defect's charge is −1, so at +1 the further holes are on the host's atoms.", "Only the nearest neighbours are listed, so longer bonds may be left out.", "Every value leaves out spin–orbit coupling, which in r²SCAN narrows the host's gap by 0.05 eV (1%).", "The host was relaxed with its symmetry kept. On a coarser k-mesh that both codes took, VASP's gap with the supercell's PAW files differs from our DFT code's in HSE06 by −0.092 eV (−1.5%), and in DD-RSH-CAM by −0.169 eV (−2.4%). The conduction-band bottom is set by our DFT code's gap, so depths below it from VASP's cells would change by as much against VASP's own.", "DD-RSH-CAM's share of exact exchange comes from the electronic permittivity in r²SCAN, and wasn't made self-consistent. Fitted to the screening in the random-phase approximation on r²SCAN's bands, its inverse range is 1.53 Å⁻¹.", "The search can still miss a lower structure. In 91 settled defects of a random sample, twelve further random starting structures at each charge that they held lowered the least energy at some Fermi level by over 0.1 eV in 11, in r²SCAN's first supercell. The median of those falls was 0.4 eV (17% of the gap), and the largest 1.9 eV. Counting unstable charges too, 27 of 424 states fell by over 0.1 eV. This record's values include no such further random structures.", "To scale any error here, 0.1 eV is 1.6% of this crystal's gap in HSE06. The tests and other runs of ours that the methods' notes cite mostly used earlier builds of the programs."], "on r²SCAN": ["Aligned by the mean electrostatic potential, HSE06's valence-band top lies 0.73 eV below r²SCAN's, and its conduction-band bottom 0.46 eV above r²SCAN's, whose gap is 4.90 eV with the supercell's settings. Unless it is said below, a deep level stays put while those edges move, so its depth changes by that edge's shift.", "With r²SCAN, VASP also relaxed the states that are stable or nearly so in a larger supercell, of 192 atoms whose images lie 14.3 Å apart, and corrected them likewise. That changed their energies by +0.02 eV at +2, −0.01 eV at +1, +0.02 eV at 0 with the hole trapped and 0.00 eV at −1. The results include those changes, while the structures and the relaxation that follows a capture are the first cell's. Any other charge takes the change of the nearest one that was repeated without a trapped carrier. Counting from the valence-band top, the first cell alone gave (+2/+1) at 0.51 eV; (+1/0) unsettled at 0.71 eV; (0/−1) at 0.91 eV. Not all of that is settled.", "At the level (0/−1) the hole is localised on a single O (one with 2 Hf and 1 Sc neighbours). Its energy is taken from the orbital that it empties, in the distorted cell with that orbital filled, since r²SCAN would spread it out, and moves with the valence-band top from r²SCAN to HSE06.", "At a charge of −1, it has 7 O at 2.06 to 2.34 Å, where Hf had 7 O at 2.03 to 2.24 Å. At a charge of +1, it has 7 O at 2.00 to 2.28 Å, where Hf had 7 O at 2.03 to 2.24 Å, and lies 0.3 Å off the site, and one O atom has moved 0.9 Å off its site, and two O have formed a bond of 1.51 Å. At a charge of +2, with one unpaired electron and 73% of the atoms' spin on two O, it has 7 O at 2.01 to 2.32 Å, where Hf had 7 O at 2.03 to 2.24 Å, and lies 0.3 Å off the site, and one O atom has moved 0.9 Å off its site, and two O have formed a bond of 1.48 Å. At a charge of 0 the defect has the localised hole. 69% of its orbital is on one O, with 9% on another O nearby. The first O's bond to Sc, of 2.06 Å, lengthens by 0.10 Å, and its 2 bonds to Hf, of 2.09 Å, lengthen by 0.14 Å.", "At a charge of 0 the defect can capture an electron from the conduction-band bottom, which frees 5.19 eV. The atoms then move, by 2.7 amu^½ Å in mass-weighted distance, and give 1.17 eV to phonons, so the emission peaks at 4.02 eV. Of that relaxation, 0.32 eV is the correction for the cell's size, mostly for the ions' polarisation beyond it. The motion and its forces are only those within the cell. By the forces that set off that motion, the phonons' mean energy is 52 meV, and so the Huang–Rhys factor is 23. That makes the band 0.58 eV wide at half its height in the cold, and 0.66 eV at 300 K. The two states' parabolas cross 3.5 eV up, which is the classical barrier to capture without light. Any error in HSE06's gap passes into these energies. Stiff modes rule the phonons' mean energy, so the Huang–Rhys factor is a lower bound. The electron is taken from its band's edge, though by this method it first traps itself in this crystal, by 0.36 eV, which would lower the zero-phonon line by as much. In our tests of an earlier version of this method in GaN, emission peaks were 0.15 to 0.9 eV too low, or 4 to 26% of its gap.", "Where Sc has a partly filled d or f shell, its levels are less sure, since r²SCAN misplaces such a shell. The study stops at a charge of +2, though the defect may have more electrons to lose. So a level may be missing, and the formation energy too high where the Fermi level is low.", "At a charge of +2 the last hole lies on the host, is repelled by the defect, and is bound by less than the valence-band top moves from r²SCAN to HSE06, so that charge isn't counted. By this method a hole also traps itself in the perfect crystal, by 0.57 eV, so no more than the rest of its depth binds it to the defect. Whether a charge more positive than +1 is stable isn't known, since that turns on an energy that this method can't give.", "These numbers aren't settled, and are only for information. With the Fermi level at the valence-band top, the formation energy came out at 0.41 eV at a charge of +2. Counted from the valence-band top, the runs put the level (+2/+1) at 0.48 eV.", "O₂ is taken as no richer than at 1000 K and 1 bar, and all else is at 0 K. With the Fermi level less than 3.56 eV below the conduction-band bottom its energy is below zero, so it would form until it had pushed the Fermi level back.", "The charge 0 is stable by only 0.08 eV, which is within this method's error, so it may not be stable at all. HSE06 often makes so wide a gap too narrow, by a few tenths of an eV or, in the widest, by over 2 eV, so levels may lie further from one edge or both than is given, and one just inside the true gap may be missed. The edges' error also passes into the formation energies of charged states, and of those with a shallow or localised carrier.", "The chemical potentials rest on energies at 0 K in r²SCAN, by our DFT code, of the elements, the host and any competing phases, each relaxed within its symmetry and searched for lower magnetic states in small cells. Those phases were picked from lists of known and predicted crystals by earlier calculations and learned potentials' estimates, so one may have been missed. Unmeasured cells that seem to be only the host with a little of the guest weren't counted."], "on HSE06": ["Our DFT code then relaxed the perfect cell and five of the defect's structures in HSE06, on the same lattice. The perfect cell's atoms moved by up to 0.01 Å, which gained 0.01 eV, and the defect's structures were given the same moves beforehand. The valence-band top and the gap of 6.09 eV are HSE06's by our DFT code for the crystal's own cell, whose atoms were relaxed likewise, but on a k-mesh and with its symmetry kept. That widened the gap by 0.01 eV.", "A charge of +2 isn't counted, since in r²SCAN the last carrier at +2 lies on the host, and is repelled by the defect.", "At each structure's end our DFT code searched for a lower electronic state, with the net spin free. The atoms were held in that search, so it can miss a state that is lower only once they have moved. For the states that count it found none more than 0.03 eV lower.", "Last, this hybrid relaxed the defect straight from each supplied structure. At +2 that gave the state that counts, whose gain on relaxing is from there.", "With r²SCAN, VASP also relaxed the states that are stable or nearly so in a larger supercell, of 192 atoms whose images lie 14.3 Å apart, and corrected them likewise. That changed their energies by +0.02 eV at +2, −0.01 eV at +1, +0.02 eV at 0 and 0.00 eV at −1. HSE06 wasn't run in that cell, and its energies at those charges are given the same changes. Any other charge takes the change of the nearest one that was repeated without a trapped carrier. Where its own hole is spread and not trapped, that state takes the change of the one without it.", "As the Fermi level rises through the gap, the defect's charge seems to go from +2 to +1, then −1. (+2/+1) isn't settled, and came out 0.40 eV above the valence-band top and 5.69 eV below the conduction-band bottom. (+1/−1) lies 1.00 eV above the valence-band top and 5.09 eV below the conduction-band bottom. It takes more than one electron at once (negative U), and there the charge 0 lies 0.31 eV higher.", "Counting from the valence-band top, the study from r²SCAN's energies, in HSE06's gap of 6.08 eV on r²SCAN's structure, has (+2/+1) at 0.48 eV; (+1/0) at 0.74 eV; (0/−1) at 0.89 eV. That study's energy at a charge of 0 isn't plain r²SCAN's, whose self-interaction tends to spread a carrier. The trapped hole's energy is taken from its orbital, as calculated in the same structure without that carrier. Not all of that study's levels are settled.", "At a charge of −1, it has 7 O at 2.05 to 2.33 Å, where Hf had 7 O at 2.03 to 2.24 Å. At a charge of +1, it has 7 O at 1.99 to 2.26 Å, where Hf had 7 O at 2.03 to 2.24 Å, and lies 0.3 Å off the site, and one O atom has moved 0.9 Å off its site, and two O have formed a bond of 1.46 Å. At a charge of +2, with one unpaired electron and 75% of the atoms' spin on one O, it has 7 O at 2.00 to 2.34 Å, where Hf had 7 O at 2.03 to 2.24 Å, and lies 0.3 Å off the site, and one O atom has moved 0.9 Å off its site, and two O have formed a bond of 1.46 Å.", "The defect's own relaxation in HSE06 gained 0.35 eV at +2, 0.05 eV at +1, 0.03 eV at 0 and 0.01 eV at −1. With self-interaction taken out, the study in r²SCAN traps a hole 0.89 eV from the valence-band top, at a charge of 0. Methods can differ by half an eV or more on such a carrier, even on one structure.", "The following capture's numbers are only for information, and aren't settled, since one of its two states isn't counted as stable. At a charge of 0 the defect can capture an electron from the conduction-band bottom, which frees 5.40 eV. The atoms then move, by 2.9 amu^½ Å in mass-weighted distance, and give 1.29 eV to phonons, so the emission peaks at 4.11 eV. Of that relaxation, 0.33 eV is the correction for the cell's size, mostly for the ions' polarisation beyond it. The motion and its forces are only those within the cell. By the forces that set off that motion, the phonons' mean energy is 52 meV, and so the Huang–Rhys factor is 25. That makes the band 0.61 eV wide at half its height in the cold, and 0.70 eV at 300 K. The two states' parabolas cross 3.3 eV up, which is the classical barrier to capture without light. Any error in HSE06's gap passes into these energies. This capture is at the level (0/−1), 0.70 eV above the valence-band top and 5.40 eV below the conduction-band bottom. That isn't among the levels above, since the state at a charge of 0 misses being stable by 0.31 eV where it comes nearest. In that state, with one unpaired electron and 77% of the atoms' spin on one O, it has 7 O at 2.09 to 2.30 Å, where Hf had 7 O at 2.03 to 2.24 Å.", "Where Sc has a partly filled d or f shell, its levels are less sure, since its starting structures and spins come mostly from semilocal functionals, and a hybrid too can misplace such a shell. The study stops at a charge of +2, though the defect may have more electrons to lose. So a level may be missing where the Fermi level is low.", "HSE06 often makes so wide a gap too narrow, by a few tenths of an eV or, in the widest, by over 2 eV, so levels may lie further from one edge or both than is given, and one just inside the true gap may be missed.", "The search can miss holes that are trapped on separate anions, and the hybrid was given a further start for them only where its notes say so, on one choice of atoms. So a state with several holes may lie lower than any here, by some tenths of an eV or more, which would move or add levels on the valence band's side."], "on DD-RSH-CAM": ["Our DFT code then relaxed the perfect cell and five of the defect's structures in DD-RSH-CAM, on the same lattice. The perfect cell's atoms moved by up to 0.01 Å, which gained 0.03 eV, and the defect's structures were given the same moves beforehand. The valence-band top and the gap of 7.12 eV are DD-RSH-CAM's by our DFT code for the crystal's own cell, whose atoms were relaxed likewise, but on a k-mesh and with its symmetry kept. That widened the gap by 0.03 eV. DD-RSH-CAM's share of exact exchange falls from 100% at short range to 21% at long range, which is the inverse of the crystal's electronic permittivity, and is half way between at 0.3 Å. Where a band edge is made of d levels whose shell isn't full, DD-RSH-CAM's gap can be far too wide: by 1 to 3 eV in the monoxides from MnO to NiO (Liu et al., 2020, J. Phys.: Condens. Matter 32, 015502). In our tests it is 0.7 eV too wide in TiO₂, whose shell is empty, and in LiCoO₂, whose cobalt has no moment, it is 6.5 eV where HSE06 gives 4.2.", "A charge of +2 isn't counted, since in r²SCAN the last carrier at +2 lies on the host, and is repelled by the defect.", "At each structure's end our DFT code searched for a lower electronic state, with the net spin free. The atoms were held in that search, so it can miss a state that is lower only once they have moved. For the states that count it found none more than 0.03 eV lower.", "Last, this hybrid relaxed the defect straight from each supplied structure. At +2 that gave the state that counts, whose gain on relaxing is from there.", "With r²SCAN, VASP also relaxed the states that are stable or nearly so in a larger supercell, of 192 atoms whose images lie 14.3 Å apart, and corrected them likewise. That changed their energies by +0.02 eV at +2, −0.01 eV at +1, +0.02 eV at 0 and 0.00 eV at −1. DD-RSH-CAM wasn't run in that cell, and its energies at those charges are given the same changes. Any other charge takes the change of the nearest one that was repeated without a trapped carrier. Where its own hole is spread and not trapped, that state takes the change of the one without it.", "As the Fermi level rises through the gap, the defect's charge seems to go from +2 to +1, then −1. (+2/+1) isn't settled, and came out 1.26 eV above the valence-band top and 5.86 eV below the conduction-band bottom. (+1/−1) lies 1.71 eV above the valence-band top and 5.41 eV below the conduction-band bottom. It takes more than one electron at once (negative U), and there the charge 0 lies 0.16 eV higher.", "Counting from the valence-band top, the study from r²SCAN's energies, in HSE06's gap of 6.1 eV, has (+2/+1) at 0.48 eV; (+1/0) at 0.74 eV; (0/−1) at 0.89 eV. That puts (+2/+1) 5.61 eV, (+1/0) 5.34 eV and (0/−1) 5.19 eV below HSE06's conduction-band bottom. That study's energy at a charge of 0 isn't plain r²SCAN's, whose self-interaction tends to spread a carrier. The trapped hole's energy is taken from its orbital, as calculated in the same structure without that carrier. Not all of that study's levels are settled.", "At a charge of −1, it has 7 O at 2.05 to 2.35 Å, where Hf had 7 O at 2.03 to 2.25 Å. At a charge of +1, it has 7 O at 2.00 to 2.28 Å, where Hf had 7 O at 2.03 to 2.25 Å, and lies 0.3 Å off the site, and one O atom has moved 1.0 Å off its site, and two O have formed a bond of 1.44 Å. At a charge of +2, with one unpaired electron and 83% of the atoms' spin on one O, it has 7 O at 2.00 to 2.33 Å, where Hf had 7 O at 2.03 to 2.25 Å, and lies 0.3 Å off the site, and one O atom has moved 0.9 Å off its site, and two O have formed a bond of 1.45 Å.", "The defect's own relaxation in DD-RSH-CAM gained 0.37 eV at +2, 0.07 eV at +1, 0.04 eV at 0 and 0.01 eV at −1. With self-interaction taken out, the study in r²SCAN traps a hole 0.89 eV from the valence-band top, at a charge of 0. Methods can differ by half an eV or more on such a carrier, even on one structure.", "The following capture's numbers are only for information, and aren't settled, since one of its two states isn't counted as stable. At a charge of 0 the defect can capture an electron from the conduction-band bottom, which frees 5.57 eV. The atoms then move, by 3.2 amu^½ Å in mass-weighted distance, and give 1.43 eV to phonons, so the emission peaks at 4.14 eV. Of that relaxation, 0.33 eV is the correction for the cell's size, mostly for the ions' polarisation beyond it. The motion and its forces are only those within the cell. By the forces that set off that motion, the phonons' mean energy is 52 meV, and so the Huang–Rhys factor is 27. That makes the band 0.64 eV wide at half its height in the cold, and 0.74 eV at 300 K. The two states' parabolas cross 3.0 eV up, which is the classical barrier to capture without light. Any error in DD-RSH-CAM's gap passes into these energies. This capture is at the level (0/−1), 1.55 eV above the valence-band top and 5.57 eV below the conduction-band bottom. That isn't among the levels above, since the state at a charge of 0 misses being stable by 0.16 eV where it comes nearest. In that state, with one unpaired electron and 83% of the atoms' spin on one O, it has 7 O at 2.09 to 2.32 Å, where Hf had 7 O at 2.03 to 2.25 Å.", "Where Sc has a partly filled d or f shell, its levels are less sure, since its starting structures and spins come mostly from semilocal functionals, and a hybrid too can misplace such a shell. The study stops at a charge of +2, though the defect may have more electrons to lose. So a level may be missing where the Fermi level is low.", "The search can miss holes that are trapped on separate anions, and the hybrid was given a further start for them only where its notes say so, on one choice of atoms. So a state with several holes may lie lower than any here, by some tenths of an eV or more, which would move or add levels on the valence band's side."]}, "run_times": ["HSE06 single point, with a search for lower states, in our DFT code (96 atoms): 877 s on 8 vCPUs (AMD EPYC).", "HSE06 relaxation, with a search for lower states, in our DFT code (96 atoms): 593 s on 8 vCPUs (AMD EPYC).", "HSE06 band edges of the host in our DFT code (12 atoms): 23 s on 16 vCPUs (AMD EPYC).", "HSE06 relaxation of the host's own cell in our DFT code (12 atoms): 108 s on 8 vCPUs (Intel Xeon).", "HSE06 band edges of the host in our DFT code (12 atoms): 85 s on 8 vCPUs (Intel Xeon).", "HSE06 relaxation, with a search for lower states, in our DFT code, 4 runs (96 atoms): 24 to 54 s each on one H200.", "DD-RSH-CAM single point, with a search for lower states, in our DFT code (96 atoms): 1,168 s on 8 vCPUs (AMD EPYC).", "DD-RSH-CAM relaxation, with a search for lower states, in our DFT code (96 atoms): 1,048 s on 8 vCPUs (AMD EPYC).", "DD-RSH-CAM band edges of the host in our DFT code (12 atoms): 36 s on 16 vCPUs (AMD EPYC).", "DD-RSH-CAM relaxation of the host's own cell in our DFT code (12 atoms): 129 s on 8 vCPUs (AMD EPYC).", "DD-RSH-CAM band edges of the host in our DFT code (12 atoms): 186 s on 8 vCPUs (Intel Xeon).", "DD-RSH-CAM relaxation, with a search for lower states, in our DFT code, 4 runs (96 atoms): 33 to 68 s each on one H200.", "HSE06 relaxation, with a search for lower states, in our DFT code (96 atoms): 44 s on one H100.", "HSE06 single point, with a search for lower states, in our DFT code (96 atoms): 12 s on one H200.", "DD-RSH-CAM relaxation, with a search for lower states, in our DFT code (96 atoms): 69 s on one H100.", "DD-RSH-CAM single point, with a search for lower states, in our DFT code (96 atoms): 15 s on one H200.", "HSE06 single point of a reference in our DFT code, 2 runs (2 atoms): 34 to 61 s each on 8 vCPUs (AMD EPYC).", "r²SCAN single point, with a search for lower states, in our DFT code, 5 runs (96 atoms): 78 to 274 s each on 8 vCPUs (AMD EPYC, AMD EPYC 9755, Intel Xeon).", "r²SCAN single point of a reference in our DFT code, 2 runs (2 atoms): 7 to 11 s each on 8 vCPUs (AMD EPYC)."]}